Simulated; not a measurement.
{"formula": "YbNi4Cd", "space_group": "F-43m", "property": "a calculation that gave no result", "of": {"calculation": "a metal's optical spectrum", "settings": {"wavelength": 633, "thickness": 10, "windows": true}}, "method": {"name": "a metal's optical spectrum, for the crystal as relaxed in r²SCAN", "program": "dft"}, "notes": ["The remaining notes are on the crystal's structure and ground state.", "r²SCAN binds trivalent Yb too weakly, by about 0.6 eV for each Yb atom beyond its usual error, and divalent YbCl₂ by 0.4, in our tests against measurement. It also puts Yb's filled 4f levels too high, which narrows the gap of a compound of divalent Yb or closes it.", "r²SCAN can give a metal moments that are too large, or that the real one lacks, and can choose the wrong order."], "structure": {"cell": {"a": 6.938}, "sites": [["Yb", "4a", 0, 0, 0], ["Ni", "16e", 0.6243, 0.6243, 0.6243], ["Cd", "4c", 0.25, 0.25, 0.25]], "relaxed_in": "r²SCAN", "starting_structure": "a calculated one from the Materials Project"}, "ground_state": {"method": "r²SCAN", "program": "dft", "energy_above_hull_meV_per_atom": 0, "magnetic_order": "antiferromagnetic"}, "notes_on_the_results": {"notes": ["The electrons settled in another state when the spectrum was calculated."]}, "run_times": {"this_calculation": ["r²SCAN single point with independent-particle optics (12 atoms, 512 k-points, 102 empty bands, spin-polarised): 67 min on 16 vCPUs (AMD EPYC)."]}}